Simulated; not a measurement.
{"formula": "PbC4O4", "space_group": "I4_1/amd", "property": "spin–orbit splittings at the band edges", "method": {"name": "r²SCAN with spin–orbit coupling", "program": "dft", "known_error": "In our tests on 11 semiconductors with no atom heavier than tellurium, r²SCAN's split-off energies were typically 5% under the measured ones (in Carrier and Wei, arXiv:cond-mat/0403409), while its gaps are usually too narrow, and its spin splittings have had only one test against measurement (Sakano et al., arXiv:1205.3005)."}, "notes": ["The bands, and so the gap, were made self-consistent with spin–orbit coupling, with no atom moved.", "The crystal has an inversion, which with time reversal keeps every level twofold, so no band's spins are split.", "Coordinates of k are in the reciprocal axes of the conventional cell.", "The remaining notes are on the crystal's structure and ground state.", "The gap in r²SCAN is typically 20 to 30% too narrow, by our tests."], "structure": {"origin_choice": 2, "cell": {"a": 7.362, "c": 10.344}, "sites": [["Pb", "4a", 0, 0.75, 0.125], ["C", "8e", 0, 0.25, 0.1769], ["C", "8e", 0, 0.25, 0.3166], ["O", "16h", 0, 0.0998, 0.1189]], "relaxed_in": "r²SCAN", "starting_structure": "a calculated one from the Materials Project"}, "values": {"r²SCAN_gap_without_the_coupling_eV": 3.38, "r²SCAN_gap_with_the_coupling_eV": 3.32, "valence_top_at": "near k = (0.42, 0.42, 0)", "conduction_bottom_at": "near k = (0.08, 0, 1)", "valence_spin_splitting_meV": 0, "valence_spin_splitting_coefficient_α_eV_Å": 0, "conduction_spin_splitting_meV": 0, "conduction_spin_splitting_coefficient_α_eV_Å": 0}, "ground_state": {"method": "r²SCAN", "program": "dft", "energy_above_hull_meV_per_atom": 366, "magnetic_order": "none"}, "notes_on_the_results": {"notes": ["Without the coupling, neither edge is a threefold level that lies clear of the other bands, so no split-off energy is given."]}, "run_times": {"this_property": ["r²SCAN+SOC single point with band energies (18 atoms, 3×3×3 k-mesh, with a search for the band edges over many further k-points): 9 s on 16 vCPUs (AMD EPYC)."]}}